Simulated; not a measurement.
{"formula": "BaMnRhO6", "space_group": "P312", "property": "lattice thermal conductivity", "of": {"temperature_K": 300}, "method": {"name": "the phonons' Boltzmann equation with three-phonon, four-phonon and isotope scattering but none by electrons or spins, and wave-like tunnelling between branches, on forces from r²SCAN", "program": "The DFT code, phono3py 4.13 and FourPhonon 1.3, with our own scripts for the force constants", "known_error": "In our test of r²SCAN near 300 K on 44 crystals that are bonded in three dimensions, it lay typically 13% above single crystals' measured values and 50% above polycrystals', and one in ten was off by a factor of 2. None of those was a metal or a magnet, or held hydrogen."}, "notes": ["The crystal is taken as perfectly ordered, and any mixing of its elements on one kind of site, as in a solid solution, would usually lower the conductivity, and greatly if their masses differ widely.", "The conductivity is a mean over directions, for the perfect lattice as it is at 0 K, whether or not that survives to this temperature.", "The force constants were fitted to the forces in 158 randomly displaced supercells, without the long-range forces of Born charges, for which the crystal's gap in r²SCAN is too narrow.", "The forces are those of the ferrimagnetic state that was calculated, at 0 K. Heat that the spins carry is left out, and so is their scattering of phonons. That scattering would lower the lattice's part, above all where the spins are disordered. In our test at 300 K, MnF₂, MnO and MnTe, and NiO and Fe₂O₃ with a U, came out at 0.7 to 1.4 times their measured conductivities, but Cr₂O₃ at 3.4 times.", "The strongest bonds set the cubic forces' share, which says little of a loosely held atom.", "The carriers' medians are weighted by the heat that each mode carries, and that of the free path needn't be the product of the other two. These medians follow whichever modes still carry the heat, so more scattering can raise them.", "The carriers' speed along a direction is only its part that way, and the figures that name no direction are of the mean.", "Branches are counted from the lowest at each wavevector.", "The phonons' mesh has 1,089 wavevectors, and a listed mode's share of the heat is that of all its equivalent wavevectors together. The modes nearest Γ also stand for the longer waves that the mesh misses, so their shares, and those of the lowest frequencies, depend on the mesh.", "Tunnelling between branches is in the conductivity, and is left out of the shares of the heat and of the medians.", "As calculated, the crystal has no gap, or one of under 0.1 eV. Heat that electrons carry, which is most of a good metal's, is left out, and so is their scattering of phonons.", "The heat capacity and the diffusivity too are the vibrations' alone.", "Wavevectors q are in the reciprocal axes of the conventional cell.", "The remaining notes are on the crystal's structure and ground state.", "r²SCAN can choose the wrong magnetic order, or give one to a crystal that really has none."], "caution": "Some of these results are doubtful; see the notes after them.", "structure": {"cell": {"a": 5.087, "c": 5.715}, "sites": [["Ba", "1a", 0, 0, 0], ["Mn", "1d", "1/3", "2/3", 0.5], ["Rh", "1f", "2/3", "1/3", 0.5], ["O", "6l", 0.0072, 0.3888, 0.6843]], "relaxed_in": "r²SCAN", "starting_structure": "a calculated one from the Alexandria database"}, "values": {"conductivity_W_per_m_K": 5.3, "conductivity_by_axis_W_per_m_K": {"a": 6.4, "b": 6.4, "c": 3.1}, "isotopically_pure_conductivity_W_per_m_K": 5.3, "conductivity_in_100_nm_grains_W_per_m_K": 4.3, "conductivity_by_axis_within_one_100_nm_grain_W_per_m_K": {"a": 5.4, "b": 5.4, "c": 2.2}, "frequency_below_which_heat_is_carried_in_100_nm_grains_cm-1": {"50%": 81, "90%": 289}, "percent_of_heat_by_the_lowest_three_branches_in_100_nm_grains": 56, "lattice_thermal_diffusivity_mm2_per_s": 2.4, "isochoric_heat_capacity_MJ_per_m3_K": 2.22, "heat_carriers": {"median_free_path_nm": 15, "median_speed_km_per_s": 2.5, "median_lifetime_ps": 6.8, "percent_of_heat_capacity_that_carries_half_the_heat": 4.1}, "heat_carriers_along_the_best_direction": {"median_speed_km_per_s": 2.0, "median_lifetime_ps": 6.2, "percent_of_heat_capacity_that_carries_half_the_heat": 2.8}, "heat_carriers_along_the_worst_direction": {"median_speed_km_per_s": 1.9, "median_lifetime_ps": 11, "percent_of_heat_capacity_that_carries_half_the_heat": 0.58}, "frequency_below_which_heat_is_carried_cm-1": {"50%": 67, "90%": 274}, "percent_of_heat_by_frequency_cm-1": {"0 to 50": 32, "50 to 100": 34, "100 to 150": 10, "150 to 200": 10, "200 to 250": 3, "250 to 300": 5, "300 to 350": 3, "over 350": 3}, "percent_of_heat_by_branch": {"1": 20, "2": 22, "3": 21, "4": 3, "5": 3, "6": 11, "7 to 27": 21}, "modes_that_carry_the_most_heat": [{"branch": 3, "at": "q = (1/11, 0, 0)", "equivalent_wavevectors": 6, "frequency_cm-1": 42, "speed_km_per_s": 5.5, "lifetime_ps": 27, "percent_of_heat": 5.1}, {"branch": 3, "at": "q = (1/11, 0, 1/9)", "equivalent_wavevectors": 12, "frequency_cm-1": 50, "speed_km_per_s": 5.1, "lifetime_ps": 12, "percent_of_heat": 3.3}, {"branch": 2, "at": "q = (1/11, 0, 1/9)", "equivalent_wavevectors": 12, "frequency_cm-1": 27, "speed_km_per_s": 2.9, "lifetime_ps": 35, "percent_of_heat": 3.2}, {"branch": 3, "at": "q = (0, 0, 1/9)", "equivalent_wavevectors": 2, "frequency_cm-1": 31, "speed_km_per_s": 4.6, "lifetime_ps": 43, "percent_of_heat": 2.0}, {"branch": 1, "at": "q = (1/11, 0, 1/9)", "equivalent_wavevectors": 12, "frequency_cm-1": 26, "speed_km_per_s": 3.2, "lifetime_ps": 16, "percent_of_heat": 1.7}, {"branch": 3, "at": "q = (1/11, 0, 2/9)", "equivalent_wavevectors": 12, "frequency_cm-1": 67, "speed_km_per_s": 3.7, "lifetime_ps": 9.5, "percent_of_heat": 1.1}, {"branch": 2, "at": "q = (1/11, 1/11, 0)", "equivalent_wavevectors": 6, "frequency_cm-1": 36, "speed_km_per_s": 3.0, "lifetime_ps": 25, "percent_of_heat": 1.1}, {"branch": 2, "at": "q = (1/11, 0, 0)", "equivalent_wavevectors": 6, "frequency_cm-1": 23, "speed_km_per_s": 3.3, "lifetime_ps": 14, "percent_of_heat": 1.0}], "heat_capacity_weighted_anharmonic_linewidth_percent_of_frequency": 1.4, "cubic_forces_at_classical_thermal_displacements_percent_of_harmonic": 15, "four_phonon_percent_of_heat_carrying_phonons_scattering": 8, "tunnelling_percent_of_conductivity": 4}, "ground_state": {"method": "r²SCAN", "program": "dft", "energy_above_hull_meV_per_atom": 92, "magnetic_order": "ferrimagnetic"}, "notes_on_the_results": {"notes": ["The conductivity would be 8% higher without four-phonon scattering, and 1% lower in the relaxation-time approximation.", "Our own correction for the longest sound waves, which phono3py's mesh samples poorly, gives 7% of the conductivity.", "The grains' walls are taken to scatter every phonon. The conductivity in grains includes 0.22 W/(m K) of tunnelling, which was calculated again with the walls' scattering added to the modes' widths. The values by axis within one grain include tunnelling.", "Tunnelling isn't calculated again for the mean values without four-phonon scattering and with one isotope of each element, but is held at 0.21 W/(m K).", "By the fitted force constants, the lowest optical mode at Γ is 93 cm⁻¹, moving the atoms mostly perpendicular to c, with 65% of its kinetic energy on Ba, 14% on Rh and 14% on O; and the lowest mode of the waves that double the cell, at L, is 35 cm⁻¹, moving the atoms mostly perpendicular to c, with 48% of its kinetic energy on Ba, 26% on O and 17% on Rh. Under 40 cm⁻¹ the fit can be off by tens of cm⁻¹, and can hide a weak instability. A mode can be low because its atoms are heavy, so these shares needn't show which atom is held most loosely.", "A separate calculation of its harmonic spectrum, by frozen waves, found no imaginary mode at its own wavevectors.", "The remaining notes are on the crystal's structure and ground state.", "Without a U, the gap in r²SCAN of a compound with moments on an open d shell can be several times too narrow.", "The ground state leaves out spin–orbit coupling, which is strong on Rh, and can change or remove the moments, and with them the order and any gap."]}, "run_times": {"this_property": ["Drawing of randomly displaced supercells: 2 s on 4 vCPUs (AMD EPYC).", "r²SCAN single point, 162 runs (spin-polarised): from 14 s (27 atoms, 60 k-points) to 2.2 min (45 atoms, 84 k-points) on 16 vCPUs, summing to 2.5 h.", "phono3py and FourPhonon, phonon Boltzmann transport with three-phonon scattering and randomly sampled four-phonon processes, after a fit of force constants to given forces (9 atoms, 1,089 three-phonon q-points): 4.3 min on 16 vCPUs (AMD EPYC).", "Together these used 40 vCPU-hours."]}}